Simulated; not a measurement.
{"formula": "CdZnGe2As4", "space_group": "I-4", "property": "electronic permittivity and Born charges", "method": {"name": "HSE06 perturbation theory, with the ions held, on the structure from r²SCAN", "program": "dft", "known_error": "In our tests of HSE06 on 19 crystals without moments, the electronic permittivity was typically 2% from the measured one, and at worst 35% too low."}, "notes": ["The indices and the reflectance, at normal incidence, hold well below the gap and above the vibrations, and the polarisability is by Clausius and Mossotti's relation. A single permittivity is a mean over directions, and the single index and the reflectance follow from the mean electronic permittivity. The principal indices are listed lowest first, and the birefringence is their spread.", "Tensors have x along a and y in the plane of a and b, and a Born tensor is that of the atom at its site's listed position, with a row for each direction of the field. An element's sites are numbered in the structure's order.", "The structure's stability wasn't tested in HSE06."], "caution": "Some of these results are doubtful; see the notes after them.", "structure": {"cell": {"a": 5.818, "c": 11.288}, "sites": [["Cd", "2a", 0, 0, 0], ["Zn", "2c", 0, 0.5, 0.25], ["Ge", "2b", 0, 0, 0.5], ["Ge", "2d", 0, 0.5, 0.75], ["As", "8g", 0.2352, 0.2385, 0.6299]], "relaxed_in": "r²SCAN", "starting_structure": "a calculated one from the Open Quantum Materials Database"}, "values": {"electronic_permittivity": 12.5, "refractive_index": 3.54, "principal_refractive_indices": [3.515, 3.515, 3.59], "birefringence": 0.075, "reflectance_below_the_gap": 0.313, "electronic_polarisability_Å3_per_formula_unit": 36.2, "electronic_permittivity_tensor": [[12.4, 0, 0], [0, 12.4, 0], [0, 0, 12.9]], "born_charges_e": [{"site": "Cd", "mean": 1.97, "tensor": [[2.03, 0.13, 0], [-0.13, 2.03, 0], [0, 0, 1.83]]}, {"site": "Zn", "mean": 1.99, "tensor": [[2.17, -0.11, 0], [0.11, 2.17, 0], [0, 0, 1.63]]}, {"site": "Ge1", "mean": 1.85, "tensor": [[1.75, -0.37, 0], [0.37, 1.75, 0], [0, 0, 2.04]]}, {"site": "Ge2", "mean": 1.97, "tensor": [[2.01, 0.28, 0], [-0.28, 2.01, 0], [0, 0, 1.9]]}, {"site": "As", "mean": -1.94, "tensor": [[-1.94, 0.14, -0.03], [0.11, -2.05, 0.1], [-0.01, 0.24, -1.85]]}]}, "ground_state": {"method": "r²SCAN", "program": "dft", "energy_above_hull_meV_per_atom": 10, "magnetic_order": "none"}, "notes_on_the_results": {"notes": ["Where the gap without exact exchange is narrow or closed, as it is here, HSE06's electronic permittivity can be far off.", "The remaining notes are on the crystal's structure and ground state.", "In r²SCAN, a gap as narrow as this crystal's is often half the real one, or less."]}, "run_times": {"this_property": ["HSE06 single point (8 atoms, 4×4×4 k-mesh): 74 s on 16 vCPUs (AMD EPYC).", "HSE06 DFPT permittivity and Born charges with their ground state (8 atoms, 4×4×4 k-mesh, 10×10×10 non-uniform k-mesh for the field's response in a reduced basis, 2×2×2 k-mesh for the exact exchange in that response): 13 min on 32 vCPUs (AMD EPYC).", "Together these used 7.5 vCPU-hours."]}}